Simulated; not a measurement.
{"formula": "TaPt12Al3", "space_group": "P4/mmm", "property": "plasma frequency and Fermi velocity", "method": {"name": "r²SCAN", "program": "The DFT code and BoltzTraP2 26.3.1", "known_error": "In our tests on 28 metals, its plasma frequencies missed the measured ones by 13% in the median and were mostly too high, most of all in the magnets Fe and FeSn, at 1.7 and 2.6 times the measured."}, "notes": ["BoltzTraP2 interpolated the bands from 1467 irreducible k-points. The sums over the Fermi surface are at 300 K, without spin–orbit coupling. The plasma frequency is Drude's, unscreened. All electrons are taken to have one mean free path λ, which isn't calculated. Correlations that make electrons heavier are left out."], "values": {"plasma_frequency_eV": 2.88, "rms_fermi_velocity_1e5_m_per_s": 3.28, "resistivity_times_mean_free_path_1e-16_ohm_m2": 21.7, "lowest_plasma_frequency_eV": 2.54, "highest_plasma_frequency_eV": 3.04, "resistivity_times_mean_free_path_along_best_axis_1e-16_ohm_m2": 19.3, "resistivity_times_mean_free_path_along_worst_axis_1e-16_ohm_m2": 29.2}, "structure": {"cell": {"a": 3.917, "c": 15.608}, "sites": [["Ta", "1a", 0, 0, 0], ["Pt", "1c", 0.5, 0.5, 0], ["Pt", "1d", 0.5, 0.5, 0.5], ["Pt", "2h", 0.5, 0.5, 0.2506], ["Pt", "4i", 0, 0.5, 0.1252], ["Pt", "4i", 0, 0.5, 0.3763], ["Al", "1b", 0, 0, 0.5], ["Al", "2g", 0, 0, 0.2592]], "relaxed_in": "r²SCAN", "starting_structure": "a calculated one from the Alexandria database"}, "ground_state": {"method": "r²SCAN", "program": "dft", "energy_above_hull_meV_per_atom": 2, "magnetic_order": "none"}, "notes_on_the_results": {"notes": ["The plasma frequency is 3.04 eV in the ab plane and 2.54 along c, with a root mean square of 2.88. On their own k-mesh, these sums have 0.44 states per eV and atom at the Fermi level.", "The resistivity times λ is 19.3 × 10⁻¹⁶ Ω m² in the ab plane and 29.2 along c, with a harmonic mean of 21.7."]}, "run_times": {"this_property": ["r²SCAN single point with band energies, 10 runs (16 atoms, 196 k-points): from 8 s (bands at 44 k-points) to 42 s (bands at 320 k-points) on 16 vCPUs, summing to 4.5 min.", "BoltzTraP2, band interpolation and Boltzmann transport, 5 runs (16 atoms): from 3 s (12 bands, 44 irreducible k-points) to 17 s (12 bands, 1,467 irreducible k-points) on 4 vCPUs (Intel Xeon), summing to 32 s.", "Together these used 75 vCPU-minutes."]}}